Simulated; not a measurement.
{"material": "amorphous Sc₀.₇Ta₀.₃O₁.₈ on GaN", "family": "amorphous insulators on GaN and silicon carbide", "design": {"channel": "GaN", "host": "Sc", "guest": "Ta", "share": 0.3, "nitrogen": 0}, "what": "one periodic stack of amorphous Sc₀.₇Ta₀.₃O₁.₈ and GaN(0001), with two interfaces", "formula": "Ga120Sc28Ta12H18N120O81", "method": "Quenched from the melt with the learned potential PET-MAD, and partly relaxed in r²SCAN with the channel's inner planes held. The barriers use this stack's line-up, HSE06 edges for the channel, and dielectric-dependent PBE0 edges for the vibrating glass. The channel is two mirrored halves, whose backs are capped with hydrogen and face each other across a gap.", "check_against_measurements": {"summary": "Barriers for holes were compared with 18 photoemission values from three groups, mostly of simple oxides on GaN. A change of insulator within one group's values was 0.63 eV off, against 1.03 eV for predicting no change, but among the metal oxides alone it was hardly better than predicting no change. Barriers for electrons failed the same check (1.6 eV off, no better than no change), and oxynitrides, the interface's own dipole and the other properties are unchecked.", "properties": {"barrier for holes": {"bar": "missed, with an error in a change of 0.63 eV, where 0.5 was allowed and predicting no change gives 1.03", "least_change_taken_as_resolved": "0.65 eV"}}, "failed": {"barrier for electrons": "an error in a change of 1.63 eV, against a bar of 0.50 and 1.60 for predicting no change"}}, "known_limit": "Against 12 measured cases on GaN and SiC, ten of this method's conduction edges were within about 0.8 eV, as often high as low. MgO's was about 3 eV too low, and that of an oxide of Al and Ti 1.5 eV too high. So a change in the barrier for electrons between insulators was no better than predicting none.", "caveats": ["By our own rule, a cell is partly crystallised if its cations' strongest Bragg peak is over half a perfect crystal's. Glassy ones have 0.15 to 0.4 of it, and some lie between.", "The hybrid's gaps of these glasses can miss those of real films by about 2 eV either way. Silica's is 9.9 eV against a measured 8.9 (Afanas'ev and Stesmans, 2000), and MgO's barriers on GaN are 2.3 eV for holes and 0.1 for electrons, against a measured 1.2 and 2.8 (Supardan and colleagues, 2019)."], "quench_ps": 13.8, "partly_crystallised": false, "strongest_bragg_peak_of_the_cations": 0.291, "barriers_ev": {"electrons": 1.462, "holes": 1.233}, "r2scan_gap_at_one_k_point_ev": 1.957, "largest_force_left_ev_angstrom": 0.101, "structure_from_learned_potential": {"lattice_angstrom": [[9.567, 5.524, 0.0], [-9.567, 5.524, 0.0], [0.0, 0.0, 47.244]], "sites_fractional": [["Ga", 0.998, 0.4999, 0.5958], ["Ga", 0.1678, 0.8335, 0.5947], ["Ga", 0.0049, 0.0007, 0.5923], ["Ga", 0.167, 0.3336, 0.5944], ["Ga", 0.3337, 0.6681, 0.5939], ["Ga", 0.334, 0.1673, 0.5937], ["Ga", 0.5026, 0.5027, 0.5941], ["Ga", 0.6658, 0.8327, 0.5929], ["Ga", 0.5005, 0.0, 0.5917], ["Ga", 0.6689, 0.3365, 0.5922], ["Ga", 0.8329, 0.6662, 0.5954], ["Ga", 0.8347, 0.1711, 0.5934], ["N", 0.1652, 0.6657, 0.5811], ["N", 0.3314, 0.9999, 0.5798], ["N", 0.1687, 0.1693, 0.5802], ["N", 0.3331, 0.5003, 0.5808], ["N", 0.5, 0.8326, 0.5796], ["N", 0.4996, 0.335, 0.5802], ["N", 0.6695, 0.6675, 0.5801], ["N", 0.8361, 0.0022, 0.5806], ["N", 0.6681, 0.1679, 0.5796], ["N", 0.8356, 0.5036, 0.5802], ["N", 0.0003, 0.8314, 0.5809], ["N", 0.0029, 0.3365, 0.5806], ["Ga", 0.1661, 0.6662, 0.5395], ["Ga", 0.3324, 0.9998, 0.5388], ["Ga", 0.1673, 0.1675, 0.5388], ["Ga", 0.3333, 0.5, 0.5393], ["Ga", 0.4998, 0.8328, 0.5385], ["Ga", 0.4998, 0.3337, 0.5389], ["Ga", 0.6675, 0.6665, 0.539], ["Ga", 0.8337, 0.0004, 0.539], ["Ga", 0.6672, 0.1669, 0.5385], ["Ga", 0.8344, 0.5012, 0.5391], ["Ga", 0.9999, 0.8323, 0.5392], ["Ga", 0.0007, 0.3343, 0.5392], ["N", 0.0, 0.5, 0.5254], ["N", 0.1667, 0.8333, 0.5254], ["N", 0.0, 0.0, 0.5254], ["N", 0.1667, 0.3333, 0.5254], ["N", 0.3333, 0.6667, 0.5254], ["N", 0.3333, 0.1667, 0.5254], ["N", 0.5, 0.5, 0.5254], ["N", 0.6667, 0.8333, 0.5254], ["N", 0.5, 0.0, 0.5254], ["N", 0.6667, 0.3333, 0.5254], ["N", 0.8333, 0.6667, 0.5254], ["N", 0.8333, 0.1667, 0.5254], ["Ga", 0.0, 0.5, 0.4839], ["Ga", 0.1667, 0.8333, 0.4839], ["Ga", 0.0, 0.0, 0.4839], ["Ga", 0.1667, 0.3333, 0.4839], ["Ga", 0.3333, 0.6667, 0.4839], ["Ga", 0.3333, 0.1667, 0.4839], ["Ga", 0.5, 0.5, 0.4839], ["Ga", 0.6667, 0.8333, 0.4839], ["Ga", 0.5, 0.0, 0.4839], ["Ga", 0.6667, 0.3333, 0.4839], ["Ga", 0.8333, 0.6667, 0.4839], ["Ga", 0.8333, 0.1667, 0.4839], ["N", 0.1667, 0.6667, 0.4704], ["N", 0.3333, 1.0, 0.4704], ["N", 0.1667, 0.1667, 0.4704], ["N", 0.3333, 0.5, 0.4704], ["N", 0.5, 0.8333, 0.4704], ["N", 0.5, 0.3333, 0.4704], ["N", 0.6667, 0.6667, 0.4704], ["N", 0.8333, 1.0, 0.4704], ["N", 0.6667, 0.1667, 0.4704], ["N", 0.8333, 0.5, 0.4704], ["N", 0.0, 0.8333, 0.4704], ["N", 1.0, 0.3333, 0.4704], ["Ga", 0.1667, 0.6667, 0.429], ["Ga", 0.3333, 1.0, 0.429], ["Ga", 0.1667, 0.1667, 0.429], ["Ga", 0.3333, 0.5, 0.429], ["Ga", 0.5, 0.8333, 0.429], ["Ga", 0.5, 0.3333, 0.429], ["Ga", 0.6667, 0.6667, 0.429], ["Ga", 0.8333, 1.0, 0.429], ["Ga", 0.6667, 0.1667, 0.429], ["Ga", 0.8333, 0.5, 0.429], ["Ga", 0.0, 0.8333, 0.429], ["Ga", 1.0, 0.3333, 0.429], ["N", 0.0, 0.5, 0.4154], ["N", 0.1667, 0.8333, 0.4154], ["N", 0.0, 0.0, 0.4154], ["N", 0.1667, 0.3333, 0.4154], ["N", 0.3333, 0.6667, 0.4154], ["N", 0.3333, 0.1667, 0.4154], ["N", 0.5, 0.5, 0.4154], ["N", 0.6667, 0.8333, 0.4154], ["N", 0.5, 0.0, 0.4154], ["N", 0.6667, 0.3333, 0.4154], ["N", 0.8333, 0.6667, 0.4154], ["N", 0.8333, 0.1667, 0.4154], ["Ga", 0.0, 0.5, 0.374], ["Ga", 0.1667, 0.8333, 0.374], ["Ga", 0.0, 0.0, 0.374], ["Ga", 0.1667, 0.3333, 0.374], ["Ga", 0.3333, 0.6667, 0.374], ["Ga", 0.3333, 0.1667, 0.374], ["Ga", 0.5, 0.5, 0.374], ["Ga", 0.6667, 0.8333, 0.374], ["Ga", 0.5, 0.0, 0.374], ["Ga", 0.6667, 0.3333, 0.374], ["Ga", 0.8333, 0.6667, 0.374], ["Ga", 0.8333, 0.1667, 0.374], ["N", 0.1667, 0.6667, 0.3604], ["N", 0.3333, 1.0, 0.3604], ["N", 0.1667, 0.1667, 0.3604], ["N", 0.3333, 0.5, 0.3604], ["N", 0.5, 0.8333, 0.3604], ["N", 0.5, 0.3333, 0.3604], ["N", 0.6667, 0.6667, 0.3604], ["N", 0.8333, 1.0, 0.3604], ["N", 0.6667, 0.1667, 0.3604], ["N", 0.8333, 0.5, 0.3604], ["N", 0.0, 0.8333, 0.3604], ["N", 1.0, 0.3333, 0.3604], ["H", 0.3333, 1.0, 0.3389], ["H", 0.1667, 0.1667, 0.3389], ["H", 0.3333, 0.5, 0.3389], ["H", 0.5, 0.8333, 0.3389], ["H", 0.6667, 0.6667, 0.3389], ["H", 0.6667, 0.1667, 0.3389], ["H", 0.8333, 0.5, 0.3389], ["H", 0.0, 0.8333, 0.3389], ["H", 1.0, 0.3333, 0.3389], ["Ga", 0.0059, 0.5005, 0.9979], ["Ga", 0.1685, 0.8294, 0.9994], ["Ga", 0.0009, 0.9979, 0.0009], ["Ga", 0.1724, 0.3339, 0.9973], ["Ga", 0.336, 0.6651, 0.0], ["Ga", 0.3262, 0.1585, 0.9982], ["Ga", 0.5035, 0.5024, 0.9968], ["Ga", 0.6669, 0.8311, 0.0005], ["Ga", 0.4998, 0.9982, 0.0016], ["Ga", 0.6686, 0.3338, 0.0063], ["Ga", 0.8371, 0.6689, 0.0], ["Ga", 0.8399, 0.1683, 0.9996], ["N", 0.1691, 0.6633, 0.0138], ["N", 0.3334, 0.9983, 0.0136], ["N", 0.1669, 0.1675, 0.0135], ["N", 0.3376, 0.4988, 0.0127], ["N", 0.5009, 0.8318, 0.0143], ["N", 0.4976, 0.3302, 0.0113], ["N", 0.6668, 0.6644, 0.0137], ["N", 0.8329, 0.9987, 0.0138], ["N", 0.6702, 0.1668, 0.0133], ["N", 0.838, 0.4992, 0.0132], ["N", 0.0044, 0.8329, 0.0139], ["N", 0.0055, 0.3349, 0.0128], ["Ga", 0.1672, 0.6661, 0.0547], ["Ga", 0.3325, 0.9995, 0.0547], ["Ga", 0.1665, 0.1675, 0.0545], ["Ga", 0.3336, 0.4995, 0.0541], ["Ga", 0.4999, 0.8322, 0.0552], ["Ga", 0.4974, 0.3331, 0.0546], ["Ga", 0.6661, 0.6661, 0.0546], ["Ga", 0.8333, 0.9996, 0.0549], ["Ga", 0.6676, 0.1652, 0.0556], ["Ga", 0.8364, 0.5018, 0.0553], ["Ga", 0.0011, 0.8336, 0.0549], ["Ga", 0.0018, 0.3342, 0.0541], ["N", 0.0, 0.5, 0.0685], ["N", 0.1667, 0.8333, 0.0685], ["N", 0.0, 0.0, 0.0685], ["N", 0.1667, 0.3333, 0.0685], ["N", 0.3333, 0.6667, 0.0685], ["N", 0.3333, 0.1667, 0.0685], ["N", 0.5, 0.5, 0.0685], ["N", 0.6667, 0.8333, 0.0685], ["N", 0.5, 0.0, 0.0685], ["N", 0.6667, 0.3333, 0.0685], ["N", 0.8333, 0.6667, 0.0685], ["N", 0.8333, 0.1667, 0.0685], ["Ga", 0.0, 0.5, 0.1099], ["Ga", 0.1667, 0.8333, 0.1099], ["Ga", 0.0, 0.0, 0.1099], ["Ga", 0.1667, 0.3333, 0.1099], ["Ga", 0.3333, 0.6667, 0.1099], ["Ga", 0.3333, 0.1667, 0.1099], ["Ga", 0.5, 0.5, 0.1099], ["Ga", 0.6667, 0.8333, 0.1099], ["Ga", 0.5, 0.0, 0.1099], ["Ga", 0.6667, 0.3333, 0.1099], ["Ga", 0.8333, 0.6667, 0.1099], ["Ga", 0.8333, 0.1667, 0.1099], ["N", 0.1667, 0.6667, 0.1235], ["N", 0.3333, 1.0, 0.1235], ["N", 0.1667, 0.1667, 0.1235], ["N", 0.3333, 0.5, 0.1235], ["N", 0.5, 0.8333, 0.1235], ["N", 0.5, 0.3333, 0.1235], ["N", 0.6667, 0.6667, 0.1235], ["N", 0.8333, 1.0, 0.1235], ["N", 0.6667, 0.1667, 0.1235], ["N", 0.8333, 0.5, 0.1235], ["N", 0.0, 0.8333, 0.1235], ["N", 1.0, 0.3333, 0.1235], ["Ga", 0.1667, 0.6667, 0.1649], ["Ga", 0.3333, 1.0, 0.1649], ["Ga", 0.1667, 0.1667, 0.1649], ["Ga", 0.3333, 0.5, 0.1649], ["Ga", 0.5, 0.8333, 0.1649], ["Ga", 0.5, 0.3333, 0.1649], ["Ga", 0.6667, 0.6667, 0.1649], ["Ga", 0.8333, 1.0, 0.1649], ["Ga", 0.6667, 0.1667, 0.1649], ["Ga", 0.8333, 0.5, 0.1649], ["Ga", 0.0, 0.8333, 0.1649], ["Ga", 1.0, 0.3333, 0.1649], ["N", 0.0, 0.5, 0.1785], ["N", 0.1667, 0.8333, 0.1785], ["N", 0.0, 0.0, 0.1785], ["N", 0.1667, 0.3333, 0.1785], ["N", 0.3333, 0.6667, 0.1785], ["N", 0.3333, 0.1667, 0.1785], ["N", 0.5, 0.5, 0.1785], ["N", 0.6667, 0.8333, 0.1785], ["N", 0.5, 0.0, 0.1785], ["N", 0.6667, 0.3333, 0.1785], ["N", 0.8333, 0.6667, 0.1785], ["N", 0.8333, 0.1667, 0.1785], ["Ga", 0.0, 0.5, 0.2199], ["Ga", 0.1667, 0.8333, 0.2199], ["Ga", 0.0, 0.0, 0.2199], ["Ga", 0.1667, 0.3333, 0.2199], ["Ga", 0.3333, 0.6667, 0.2199], ["Ga", 0.3333, 0.1667, 0.2199], ["Ga", 0.5, 0.5, 0.2199], ["Ga", 0.6667, 0.8333, 0.2199], ["Ga", 0.5, 0.0, 0.2199], ["Ga", 0.6667, 0.3333, 0.2199], ["Ga", 0.8333, 0.6667, 0.2199], ["Ga", 0.8333, 0.1667, 0.2199], ["N", 0.1667, 0.6667, 0.2334], ["N", 0.3333, 1.0, 0.2334], ["N", 0.1667, 0.1667, 0.2334], ["N", 0.3333, 0.5, 0.2334], ["N", 0.5, 0.8333, 0.2334], ["N", 0.5, 0.3333, 0.2334], ["N", 0.6667, 0.6667, 0.2334], ["N", 0.8333, 1.0, 0.2334], ["N", 0.6667, 0.1667, 0.2334], ["N", 0.8333, 0.5, 0.2334], ["N", 0.0, 0.8333, 0.2334], ["N", 1.0, 0.3333, 0.2334], ["H", 0.3333, 1.0, 0.255], ["H", 0.1667, 0.1667, 0.255], ["H", 0.3333, 0.5, 0.255], ["H", 0.5, 0.8333, 0.255], ["H", 0.6667, 0.6667, 0.255], ["H", 0.6667, 0.1667, 0.255], ["H", 0.8333, 0.5, 0.255], ["H", 0.0, 0.8333, 0.255], ["H", 1.0, 0.3333, 0.255], ["O", 0.6572, 0.9719, 0.9153], ["Sc", 0.872, 0.2253, 0.8622], ["O", 0.688, 0.4577, 0.7395], ["O", 0.4399, 0.0196, 0.6822], ["O", 0.3355, 0.1679, 0.6331], ["O", 0.1561, 0.9981, 0.6825], ["O", 0.026, 0.1464, 0.9182], ["O", 0.6621, 0.8376, 0.9609], ["O", 0.2944, 0.1493, 0.9033], ["O", 0.4135, 0.1935, 0.784], ["O", 0.367, 0.3407, 0.6786], ["O", 0.7721, 0.5723, 0.9063], ["Ta", 0.0825, 0.0436, 0.8273], ["Sc", 0.8373, 0.0098, 0.94], ["Ta", 0.167, 0.6684, 0.934], ["O", 0.8805, 0.6029, 0.8572], ["O", 0.9992, 0.9254, 0.8568], ["O", 0.7398, 0.249, 0.8363], ["Sc", 0.8885, 0.4831, 0.8911], ["Sc", 0.3375, 0.8396, 0.6541], ["O", 0.9664, 0.5565, 0.792], ["Sc", 0.0125, 0.8303, 0.6588], ["O", 0.4368, 0.2051, 0.7213], ["Ta", 0.4529, 0.6535, 0.7904], ["O", 0.862, 0.1766, 0.961], ["O", 0.9777, 0.4292, 0.8546], ["Sc", 0.012, 0.9532, 0.7642], ["Sc", 0.5298, 0.3882, 0.7701], ["Sc", 0.8083, 0.4734, 0.6593], ["O", 0.628, 0.2975, 0.6843], ["Ta", 0.9581, 0.1761, 0.7849], ["O", 0.9805, 0.1456, 0.6791], ["Sc", 0.4005, 0.608, 0.7208], ["O", 0.6826, 0.3834, 0.7953], ["O", 0.8786, 0.2995, 0.9024], ["O", 0.4877, 0.012, 0.797], ["O", 0.4973, 0.7421, 0.7547], ["O", 0.9869, 0.9906, 0.9621], ["O", 0.1666, 0.7888, 0.962], ["Ta", 0.5137, 0.3797, 0.7039], ["O", 0.4987, 0.2683, 0.853], ["O", 0.168, 0.8287, 0.6344], ["O", 0.2289, 0.7663, 0.6933], ["O", 0.5158, 0.5298, 0.7934], ["Sc", 0.8527, 0.0062, 0.6482], ["O", 0.6843, 0.7484, 0.8543], ["O", 0.6658, 0.3364, 0.6309], ["O", 0.8516, 0.1745, 0.6325], ["O", 0.6831, 0.5501, 0.6874], ["O", 0.3931, 0.4318, 0.894], ["Sc", 0.2823, 0.9734, 0.7108], ["Sc", 0.835, 0.6408, 0.7198], ["O", 0.8065, 0.8377, 0.9089], ["Sc", 0.8531, 0.9874, 0.7125], ["O", 0.1725, 0.3328, 0.635], ["O", 0.9543, 0.1397, 0.8276], ["Sc", 0.6955, 0.6395, 0.9361], ["Sc", 0.0189, 0.3292, 0.9347], ["O", 0.2769, 0.1147, 0.9612], ["O", 0.9691, 0.4736, 0.6344], ["O", 0.9846, 0.3505, 0.7734], ["Ta", 0.1265, 0.5897, 0.7721], ["Sc", 0.8091, 0.3929, 0.7629], ["O", 0.9797, 0.5697, 0.7378], ["Sc", 0.0005, 0.3302, 0.6583], ["O", 0.5101, 0.5113, 0.9576], ["Sc", 0.6624, 0.6849, 0.6581], ["O", 0.1829, 0.5113, 0.9174], ["Sc", 0.9302, 0.7594, 0.8874], ["Sc", 0.5057, 0.1706, 0.6503], ["O", 0.9642, 0.6607, 0.6863], ["Sc", 0.1858, 0.1652, 0.6596], ["Ta", 0.3599, 0.2749, 0.8745], ["O", 0.5521, 0.802, 0.8129], ["O", 0.6816, 0.9993, 0.7181], ["Ta", 0.085, 0.5769, 0.7021], ["O", 0.1816, 0.4961, 0.6818], ["O", 0.0209, 0.0024, 0.6325], ["O", 0.5073, 0.9888, 0.9631], ["O", 0.1913, 0.9739, 0.8079], ["O", 0.4543, 0.4664, 0.733], ["O", 0.1874, 0.9696, 0.7481], ["O", 0.028, 0.501, 0.9588], ["Sc", 0.3424, 0.517, 0.6543], ["O", 0.5174, 0.7003, 0.9115], ["O", 0.3344, 0.6757, 0.6333], ["Ta", 0.1406, 0.0693, 0.9326], ["O", 0.3431, 0.8127, 0.9168], ["O", 0.2549, 0.5545, 0.7937], ["O", 0.3552, 0.6739, 0.96], ["O", 0.1938, 0.3472, 0.9583], ["O", 0.8279, 0.6581, 0.9627], ["O", 0.9528, 0.0898, 0.7481], ["Ta", 0.5008, 0.8546, 0.9391], ["Sc", 0.7582, 0.9168, 0.8263], ["O", 0.7319, 0.9979, 0.8628], ["O", 0.5084, 0.535, 0.6324], ["O", 0.8335, 0.8554, 0.6775], ["O", 0.0472, 0.6608, 0.9054], ["O", 0.8325, 0.6638, 0.6356], ["O", 0.9157, 0.9116, 0.802], ["O", 0.4864, 0.0001, 0.6303], ["O", 0.7638, 0.04, 0.7888], ["O", 0.0743, 0.9047, 0.9148], ["O", 0.8746, 0.8231, 0.7347], ["Sc", 0.3519, 0.5018, 0.932], ["O", 0.2298, 0.7778, 0.7764], ["Ta", 0.6638, 0.8303, 0.8865], ["Sc", 0.8655, 0.4717, 0.8292], ["Sc", 0.5647, 0.2061, 0.8193], ["O", 0.2167, 0.2112, 0.8472], ["O", 0.2032, 0.5689, 0.7346], ["O", 0.919, 0.4094, 0.6876], ["Ta", 0.3255, 0.9956, 0.7784], ["Sc", 0.5938, 0.133, 0.7132], ["O", 0.6819, 0.8408, 0.6317], ["Sc", 0.6034, 0.9877, 0.7623], ["O", 0.6939, 0.1992, 0.7507], ["O", 0.486, 0.6501, 0.6834], ["O", 0.1209, 0.1594, 0.7881], ["O", 0.4296, 0.9834, 0.7422]]}, "structure_after_r2scan": {"lattice_angstrom": [[9.567, 5.524, 0.0], [-9.567, 5.524, 0.0], [0.0, 0.0, 47.244]], "sites_fractional": [["Ga", 0.9958, 0.4993, 0.5961], ["Ga", 0.1657, 0.8331, 0.5948], ["Ga", 0.0024, 0.0003, 0.5925], ["Ga", 0.1646, 0.3334, 0.5945], ["Ga", 0.3316, 0.6683, 0.594], ["Ga", 0.3317, 0.1667, 0.5936], ["Ga", 0.5002, 0.5025, 0.5942], ["Ga", 0.664, 0.8325, 0.5929], ["Ga", 0.4985, 0.9998, 0.592], ["Ga", 0.6667, 0.3357, 0.5924], ["Ga", 0.8304, 0.6654, 0.5954], ["Ga", 0.8328, 0.1707, 0.5936], ["N", 0.163, 0.6654, 0.5812], ["N", 0.3296, 0.9995, 0.5798], ["N", 0.1666, 0.169, 0.5804], ["N", 0.331, 0.5002, 0.581], ["N", 0.4982, 0.8326, 0.5798], ["N", 0.4977, 0.3347, 0.5803], ["N", 0.6674, 0.6673, 0.5802], ["N", 0.8343, 0.002, 0.5806], ["N", 0.6662, 0.1676, 0.5798], ["N", 0.8335, 0.5028, 0.5804], ["N", 0.9983, 0.8313, 0.581], ["N", 0.0008, 0.3362, 0.5807], ["Ga", 0.1657, 0.6662, 0.5396], ["Ga", 0.3322, 0.9997, 0.5388], ["Ga", 0.1671, 0.1676, 0.5389], ["Ga", 0.333, 0.5, 0.5394], ["Ga", 0.4996, 0.8329, 0.5387], ["Ga", 0.4996, 0.3337, 0.539], ["Ga", 0.6673, 0.6665, 0.5391], ["Ga", 0.8335, 0.0005, 0.5391], ["Ga", 0.6669, 0.1669, 0.5386], ["Ga", 0.8342, 0.5011, 0.5392], ["Ga", 0.9996, 0.8322, 0.5393], ["Ga", 0.0006, 0.3344, 0.5393], ["N", 0.0, 0.5, 0.5254], ["N", 0.1667, 0.8333, 0.5254], ["N", 0.0, 0.0, 0.5254], ["N", 0.1667, 0.3333, 0.5254], ["N", 0.3333, 0.6667, 0.5254], ["N", 0.3333, 0.1667, 0.5254], ["N", 0.5, 0.5, 0.5254], ["N", 0.6667, 0.8333, 0.5254], ["N", 0.5, 0.0, 0.5254], ["N", 0.6667, 0.3333, 0.5254], ["N", 0.8333, 0.6667, 0.5254], ["N", 0.8333, 0.1667, 0.5254], ["Ga", 0.0, 0.5, 0.4839], ["Ga", 0.1667, 0.8333, 0.4839], ["Ga", 0.0, 0.0, 0.4839], ["Ga", 0.1667, 0.3333, 0.4839], ["Ga", 0.3333, 0.6667, 0.4839], ["Ga", 0.3333, 0.1667, 0.4839], ["Ga", 0.5, 0.5, 0.4839], ["Ga", 0.6667, 0.8333, 0.4839], ["Ga", 0.5, 0.0, 0.4839], ["Ga", 0.6667, 0.3333, 0.4839], ["Ga", 0.8333, 0.6667, 0.4839], ["Ga", 0.8333, 0.1667, 0.4839], ["N", 0.1667, 0.6667, 0.4704], ["N", 0.3333, 1.0, 0.4704], ["N", 0.1667, 0.1667, 0.4704], ["N", 0.3333, 0.5, 0.4704], ["N", 0.5, 0.8333, 0.4704], ["N", 0.5, 0.3333, 0.4704], ["N", 0.6667, 0.6667, 0.4704], ["N", 0.8333, 1.0, 0.4704], ["N", 0.6667, 0.1667, 0.4704], ["N", 0.8333, 0.5, 0.4704], ["N", 0.0, 0.8333, 0.4704], ["N", 1.0, 0.3333, 0.4704], ["Ga", 0.1667, 0.6667, 0.429], ["Ga", 0.3333, 1.0, 0.429], ["Ga", 0.1667, 0.1667, 0.429], ["Ga", 0.3333, 0.5, 0.429], ["Ga", 0.5, 0.8333, 0.429], ["Ga", 0.5, 0.3333, 0.429], ["Ga", 0.6667, 0.6667, 0.429], ["Ga", 0.8333, 1.0, 0.429], ["Ga", 0.6667, 0.1667, 0.429], ["Ga", 0.8333, 0.5, 0.429], ["Ga", 0.0, 0.8333, 0.429], ["Ga", 1.0, 0.3333, 0.429], ["N", 0.0, 0.5, 0.4154], ["N", 0.1667, 0.8333, 0.4154], ["N", 0.0, 0.0, 0.4154], ["N", 0.1667, 0.3333, 0.4154], ["N", 0.3333, 0.6667, 0.4154], ["N", 0.3333, 0.1667, 0.4154], ["N", 0.5, 0.5, 0.4154], ["N", 0.6667, 0.8333, 0.4154], ["N", 0.5, 0.0, 0.4154], ["N", 0.6667, 0.3333, 0.4154], ["N", 0.8333, 0.6667, 0.4154], ["N", 0.8333, 0.1667, 0.4154], ["Ga", 0.0, 0.5, 0.374], ["Ga", 0.1667, 0.8333, 0.374], ["Ga", 0.0, 0.0, 0.374], ["Ga", 0.1667, 0.3333, 0.374], ["Ga", 0.3333, 0.6667, 0.374], ["Ga", 0.3333, 0.1667, 0.374], ["Ga", 0.5, 0.5, 0.374], ["Ga", 0.6667, 0.8333, 0.374], ["Ga", 0.5, 0.0, 0.374], ["Ga", 0.6667, 0.3333, 0.374], ["Ga", 0.8333, 0.6667, 0.374], ["Ga", 0.8333, 0.1667, 0.374], ["N", 0.1667, 0.6667, 0.3604], ["N", 0.3333, 1.0, 0.3604], ["N", 0.1667, 0.1667, 0.3604], ["N", 0.3333, 0.5, 0.3604], ["N", 0.5, 0.8333, 0.3604], ["N", 0.5, 0.3333, 0.3604], ["N", 0.6667, 0.6667, 0.3604], ["N", 0.8333, 1.0, 0.3604], ["N", 0.6667, 0.1667, 0.3604], ["N", 0.8333, 0.5, 0.3604], ["N", 0.0, 0.8333, 0.3604], ["N", 1.0, 0.3333, 0.3604], ["H", 0.3333, 1.0, 0.3389], ["H", 0.1667, 0.1667, 0.3389], ["H", 0.3333, 0.5, 0.3389], ["H", 0.5, 0.8333, 0.3389], ["H", 0.6667, 0.6667, 0.3389], ["H", 0.6667, 0.1667, 0.3389], ["H", 0.8333, 0.5, 0.3389], ["H", 0.0, 0.8333, 0.3389], ["H", 1.0, 0.3333, 0.3389], ["Ga", 0.0057, 0.5014, 0.9982], ["Ga", 0.1675, 0.8299, 0.9996], ["Ga", 0.0001, 0.9988, 0.0009], ["Ga", 0.1715, 0.3345, 0.9975], ["Ga", 0.3357, 0.6663, 0.0003], ["Ga", 0.3252, 0.1591, 0.9982], ["Ga", 0.5028, 0.5033, 0.9971], ["Ga", 0.6665, 0.8323, 0.0004], ["Ga", 0.4993, 0.9993, 0.0019], ["Ga", 0.6682, 0.3346, 0.0061], ["Ga", 0.8358, 0.6702, 0.0001], ["Ga", 0.8394, 0.1691, 0.9996], ["N", 0.1689, 0.6643, 0.0139], ["N", 0.3326, 0.999, 0.0136], ["N", 0.1662, 0.1681, 0.0135], ["N", 0.3368, 0.4998, 0.0128], ["N", 0.5007, 0.8328, 0.0144], ["N", 0.497, 0.3308, 0.0114], ["N", 0.6659, 0.6656, 0.0138], ["N", 0.8326, 0.9998, 0.0138], ["N", 0.67, 0.1677, 0.0134], ["N", 0.8377, 0.5006, 0.0131], ["N", 0.0039, 0.834, 0.0139], ["N", 0.005, 0.3356, 0.0129], ["Ga", 0.1672, 0.6663, 0.0547], ["Ga", 0.3323, 0.9996, 0.0547], ["Ga", 0.1663, 0.1675, 0.0545], ["Ga", 0.3334, 0.4996, 0.0541], ["Ga", 0.4999, 0.8323, 0.0552], ["Ga", 0.4972, 0.3332, 0.0545], ["Ga", 0.666, 0.6664, 0.0546], ["Ga", 0.8332, 0.9997, 0.0548], ["Ga", 0.6676, 0.1655, 0.0555], ["Ga", 0.8364, 0.5021, 0.0551], ["Ga", 0.001, 0.8338, 0.0548], ["Ga", 0.0018, 0.3342, 0.0541], ["N", 0.0, 0.5, 0.0685], ["N", 0.1667, 0.8333, 0.0685], ["N", 0.0, 0.0, 0.0685], ["N", 0.1667, 0.3333, 0.0685], ["N", 0.3333, 0.6667, 0.0685], ["N", 0.3333, 0.1667, 0.0685], ["N", 0.5, 0.5, 0.0685], ["N", 0.6667, 0.8333, 0.0685], ["N", 0.5, 0.0, 0.0685], ["N", 0.6667, 0.3333, 0.0685], ["N", 0.8333, 0.6667, 0.0685], ["N", 0.8333, 0.1667, 0.0685], ["Ga", 0.0, 0.5, 0.1099], ["Ga", 0.1667, 0.8333, 0.1099], ["Ga", 0.0, 0.0, 0.1099], ["Ga", 0.1667, 0.3333, 0.1099], ["Ga", 0.3333, 0.6667, 0.1099], ["Ga", 0.3333, 0.1667, 0.1099], ["Ga", 0.5, 0.5, 0.1099], ["Ga", 0.6667, 0.8333, 0.1099], ["Ga", 0.5, 0.0, 0.1099], ["Ga", 0.6667, 0.3333, 0.1099], ["Ga", 0.8333, 0.6667, 0.1099], ["Ga", 0.8333, 0.1667, 0.1099], ["N", 0.1667, 0.6667, 0.1235], ["N", 0.3333, 1.0, 0.1235], ["N", 0.1667, 0.1667, 0.1235], ["N", 0.3333, 0.5, 0.1235], ["N", 0.5, 0.8333, 0.1235], ["N", 0.5, 0.3333, 0.1235], ["N", 0.6667, 0.6667, 0.1235], ["N", 0.8333, 1.0, 0.1235], ["N", 0.6667, 0.1667, 0.1235], ["N", 0.8333, 0.5, 0.1235], ["N", 0.0, 0.8333, 0.1235], ["N", 1.0, 0.3333, 0.1235], ["Ga", 0.1667, 0.6667, 0.1649], ["Ga", 0.3333, 1.0, 0.1649], ["Ga", 0.1667, 0.1667, 0.1649], ["Ga", 0.3333, 0.5, 0.1649], ["Ga", 0.5, 0.8333, 0.1649], ["Ga", 0.5, 0.3333, 0.1649], ["Ga", 0.6667, 0.6667, 0.1649], ["Ga", 0.8333, 1.0, 0.1649], ["Ga", 0.6667, 0.1667, 0.1649], ["Ga", 0.8333, 0.5, 0.1649], ["Ga", 0.0, 0.8333, 0.1649], ["Ga", 1.0, 0.3333, 0.1649], ["N", 0.0, 0.5, 0.1785], ["N", 0.1667, 0.8333, 0.1785], ["N", 0.0, 0.0, 0.1785], ["N", 0.1667, 0.3333, 0.1785], ["N", 0.3333, 0.6667, 0.1785], ["N", 0.3333, 0.1667, 0.1785], ["N", 0.5, 0.5, 0.1785], ["N", 0.6667, 0.8333, 0.1785], ["N", 0.5, 0.0, 0.1785], ["N", 0.6667, 0.3333, 0.1785], ["N", 0.8333, 0.6667, 0.1785], ["N", 0.8333, 0.1667, 0.1785], ["Ga", 0.0, 0.5, 0.2199], ["Ga", 0.1667, 0.8333, 0.2199], ["Ga", 0.0, 0.0, 0.2199], ["Ga", 0.1667, 0.3333, 0.2199], ["Ga", 0.3333, 0.6667, 0.2199], ["Ga", 0.3333, 0.1667, 0.2199], ["Ga", 0.5, 0.5, 0.2199], ["Ga", 0.6667, 0.8333, 0.2199], ["Ga", 0.5, 0.0, 0.2199], ["Ga", 0.6667, 0.3333, 0.2199], ["Ga", 0.8333, 0.6667, 0.2199], ["Ga", 0.8333, 0.1667, 0.2199], ["N", 0.1667, 0.6667, 0.2334], ["N", 0.3333, 1.0, 0.2334], ["N", 0.1667, 0.1667, 0.2334], ["N", 0.3333, 0.5, 0.2334], ["N", 0.5, 0.8333, 0.2334], ["N", 0.5, 0.3333, 0.2334], ["N", 0.6667, 0.6667, 0.2334], ["N", 0.8333, 1.0, 0.2334], ["N", 0.6667, 0.1667, 0.2334], ["N", 0.8333, 0.5, 0.2334], ["N", 0.0, 0.8333, 0.2334], ["N", 1.0, 0.3333, 0.2334], ["H", 0.3333, 1.0, 0.255], ["H", 0.1667, 0.1667, 0.255], ["H", 0.3333, 0.5, 0.255], ["H", 0.5, 0.8333, 0.255], ["H", 0.6667, 0.6667, 0.255], ["H", 0.6667, 0.1667, 0.255], ["H", 0.8333, 0.5, 0.255], ["H", 0.0, 0.8333, 0.255], ["H", 1.0, 0.3333, 0.255], ["O", 0.653, 0.9731, 0.9154], ["Sc", 0.8611, 0.2277, 0.8619], ["O", 0.6752, 0.4593, 0.7393], ["O", 0.4311, 0.0179, 0.6822], ["O", 0.3293, 0.1652, 0.633], ["O", 0.1474, 0.9965, 0.6824], ["O", 0.0226, 0.1485, 0.9184], ["O", 0.6606, 0.8399, 0.961], ["O", 0.2885, 0.1514, 0.9028], ["O", 0.4004, 0.1956, 0.784], ["O", 0.3586, 0.3384, 0.6785], ["O", 0.7692, 0.577, 0.9068], ["Ta", 0.0687, 0.0482, 0.8275], ["Sc", 0.8346, 0.0115, 0.9395], ["Ta", 0.1629, 0.6703, 0.934], ["O", 0.873, 0.6064, 0.8575], ["O", 0.9893, 0.927, 0.8567], ["O", 0.7251, 0.2511, 0.8373], ["Sc", 0.8815, 0.4852, 0.8907], ["Sc", 0.3313, 0.8391, 0.6543], ["O", 0.951, 0.559, 0.7919], ["Sc", 0.0052, 0.8282, 0.6586], ["O", 0.4286, 0.2034, 0.7209], ["Ta", 0.4357, 0.6529, 0.7897], ["O", 0.8592, 0.1777, 0.961], ["O", 0.9653, 0.4302, 0.8539], ["Sc", 0.0012, 0.9539, 0.7648], ["Sc", 0.5173, 0.3904, 0.7701], ["Sc", 0.8022, 0.4718, 0.6592], ["O", 0.6223, 0.2967, 0.6847], ["Ta", 0.9441, 0.1775, 0.7847], ["O", 0.9703, 0.1436, 0.6797], ["Sc", 0.3801, 0.5985, 0.7194], ["O", 0.6703, 0.3842, 0.7951], ["O", 0.8748, 0.3033, 0.9024], ["O", 0.4719, 0.0122, 0.7972], ["O", 0.4761, 0.7341, 0.7535], ["O", 0.9848, 0.9949, 0.9622], ["O", 0.1636, 0.7905, 0.9622], ["Ta", 0.5055, 0.3786, 0.7039], ["O", 0.4871, 0.2712, 0.8525], ["O", 0.1627, 0.8284, 0.6345], ["O", 0.2203, 0.765, 0.6934], ["O", 0.5014, 0.5314, 0.7929], ["Sc", 0.8466, 0.0046, 0.6485], ["O", 0.6693, 0.7491, 0.8535], ["O", 0.6603, 0.3345, 0.631], ["O", 0.8479, 0.1738, 0.6326], ["O", 0.6747, 0.5478, 0.687], ["O", 0.3878, 0.435, 0.894], ["Sc", 0.2727, 0.9722, 0.7108], ["Sc", 0.8245, 0.6425, 0.7193], ["O", 0.8013, 0.8402, 0.9079], ["Sc", 0.8429, 0.986, 0.7126], ["O", 0.1664, 0.3323, 0.6352], ["O", 0.9416, 0.1422, 0.8276], ["Sc", 0.6906, 0.6446, 0.9361], ["Sc", 0.0148, 0.3312, 0.9346], ["O", 0.2759, 0.1182, 0.9612], ["O", 0.9652, 0.4729, 0.6346], ["O", 0.9706, 0.3526, 0.7738], ["Ta", 0.1119, 0.5913, 0.7726], ["Sc", 0.7957, 0.3941, 0.7626], ["O", 0.9672, 0.5716, 0.7376], ["Sc", 0.995, 0.3278, 0.6586], ["O", 0.507, 0.514, 0.9581], ["Sc", 0.6553, 0.6831, 0.6581], ["O", 0.1809, 0.5138, 0.9179], ["Sc", 0.9262, 0.7621, 0.8876], ["Sc", 0.4997, 0.1696, 0.6505], ["O", 0.9554, 0.6585, 0.6861], ["Sc", 0.1809, 0.1635, 0.6594], ["Ta", 0.3505, 0.2783, 0.8742], ["O", 0.5375, 0.8056, 0.811], ["O", 0.6717, 0.9993, 0.7187], ["Ta", 0.0759, 0.5762, 0.7024], ["O", 0.1812, 0.4976, 0.6834], ["O", 0.0147, 0.0015, 0.6326], ["O", 0.5046, 0.9887, 0.9635], ["O", 0.1725, 0.9747, 0.8065], ["O", 0.439, 0.4619, 0.7324], ["O", 0.1769, 0.9744, 0.7474], ["O", 0.0267, 0.5024, 0.9592], ["Sc", 0.3362, 0.5165, 0.654], ["O", 0.5146, 0.7023, 0.9124], ["O", 0.3288, 0.6752, 0.6334], ["Ta", 0.1383, 0.0718, 0.9327], ["O", 0.339, 0.8146, 0.9172], ["O", 0.2386, 0.5578, 0.7948], ["O", 0.3532, 0.6759, 0.9604], ["O", 0.1908, 0.3473, 0.9585], ["O", 0.8234, 0.6655, 0.9628], ["O", 0.9369, 0.0869, 0.7486], ["Ta", 0.4971, 0.8552, 0.9393], ["Sc", 0.7411, 0.9185, 0.8255], ["O", 0.7214, 0.9991, 0.8627], ["O", 0.5023, 0.5325, 0.6325], ["O", 0.8269, 0.8529, 0.6777], ["O", 0.0423, 0.6609, 0.9055], ["O", 0.8269, 0.662, 0.6355], ["O", 0.9001, 0.9176, 0.802], ["O", 0.4814, 0.9993, 0.6305], ["O", 0.7488, 0.0458, 0.7894], ["O", 0.0693, 0.9052, 0.9157], ["O", 0.864, 0.823, 0.7353], ["Sc", 0.3482, 0.502, 0.9325], ["O", 0.2139, 0.78, 0.7764], ["Ta", 0.6563, 0.832, 0.8861], ["Sc", 0.8508, 0.4734, 0.8291], ["Sc", 0.5522, 0.2064, 0.819], ["O", 0.2029, 0.214, 0.8478], ["O", 0.1874, 0.5667, 0.7354], ["O", 0.9139, 0.4078, 0.6877], ["Ta", 0.3119, 0.998, 0.778], ["Sc", 0.5848, 0.1322, 0.7132], ["O", 0.6773, 0.8402, 0.6316], ["Sc", 0.5882, 0.9857, 0.7625], ["O", 0.6786, 0.1993, 0.7511], ["O", 0.48, 0.6484, 0.6832], ["O", 0.1078, 0.1633, 0.7883], ["O", 0.4172, 0.9822, 0.7424]]}, "definitions": "The barrier for holes is the channel's valence edge less the insulator's, and that for electrons is the insulator's conduction edge less the channel's. By our own rule, the glass's valence edge passes over one filled level for every 20 anions, which in oxides usually puts it 0.2 to 0.7 eV under the highest, and with nitrogen can put it further. Its conduction edge passes over up to as many empty levels that are spread over fewer than ten atoms.", "run_times": ["r²SCAN and HSE06 on the channel's crystal (4 atoms): 11 s on 16 vCPUs (Intel Xeon).", "melt, quench and vibrations of the glass with PET-MAD, 6 runs (101 atoms): 3,150 to 4,320 s each on 4 vCPUs (AMD EPYC).", "r²SCAN relaxation of the glass in the DFT code, 6 runs (101 atoms): 267 to 1,305 s each on 16 vCPUs (AMD EPYC, Intel Xeon).", "levels of the glass in the DFT code, once with HSE06 and twice with dielectric-dependent PBE0, 6 runs (101 atoms): 251 to 356 s each on 16 vCPUs (AMD EPYC).", "melt and quench of the insulator on the channel with PET-MAD, 10 runs (289 atoms): 816 to 2,379 s each on 16 vCPUs (AMD EPYC, Intel Xeon).", "r²SCAN relaxation of the stack in the DFT code, 10 runs (379 atoms): 328 to 994 s each on 16 vCPUs (AMD EPYC, Intel Xeon)."]}